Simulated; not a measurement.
{"property": "capture of carriers at a defect's level", "host": "rock-salt MgO", "formula": "MgO", "space_group": "Fm-3m", "defect": "Ti on a site of Mg", "symbol": "Ti_Mg", "level": "(+2/+1)", "series": ["Capture at the levels of Ti_Mg in rock-salt MgO", "Capture at the (+2/+1) level of Ti_Mg in rock-salt MgO, alone and with a neighbouring defect", "Capture at the (+2/+1) level of defects on a site of Mg in rock-salt MgO", "Capture at the (+2/+1) level of Ti on a cation's site, in several hosts"], "method": "Every value is calculated by DFT, and not measured, in our plane-wave PAW DFT code. Each is under its method's name: the screened hybrid HSE06; DD-r²SCAN, which is r²SCAN with a share of 1/ε∞ = 0.333 of unscreened exact exchange; the middle-range hybrid HISS; or plain r²SCAN, whose gap is too narrow. The cell has 160 sites, on r²SCAN's lattice, with one mean-value k-point and smooth cutoffs centred on 510 eV (HSE06 and HISS) and 540 eV (DD-r²SCAN and r²SCAN). Each charge's start came from a search of many sites, shapes and spins in r²SCAN and HSE06, on an earlier build. HSE06 relaxed those starts. To find two states that a downhill path joins, one charge's structure is then given the other charge and relaxed. Each method relaxed both states at those spins, and followed each along the line through the minima, with closed shells kept unpolarised. Lower electronic states were searched for at both minima's structures, and not at the other points. The points take a looser SCF tolerance than the default, which moved a test's energy by under 0.2 meV. Where the carrier leaves its orbital on the defect, the difference of the two curves is extended as a straight line. Levels have Kumagai and Oba's correction (Phys. Rev. B 89, 195205), and count from that method's own band edges. The ions beyond the cell are added, as a second vibration that a point charge displaces, to the relaxation energies, Huang–Rhys factors, light, barriers and cross-sections. Cross-sections follow Alkauskas, Yan and Van de Walle (Phys. Rev. B 90, 075202), on each method's anharmonic curves. All take HSE06's electron–phonon coupling with the bands within 26 meV of the edge, uncorrected for the cell's charge, and a point charge's Sommerfeld factor at HSE06's harmonic mean mass. That analysis is by our own code. There is no spin–orbit coupling, dispersion term, vibrational entropy or narrowing of the gap by vibrations.", "lab_check": {"result": "This kind missed most of the marks that were set before it was compared with measurements. Only its levels passed. The figures are HSE06's, mostly for Si, Ge and GaN, and no gate oxide or silicon nitride was checked.", "levels": "Passed in HSE06 and DD-r²SCAN, and missed in the other two. 55 of 57 were found, and missed by 0.13 eV on average (10% of the gap), and by up to 0.67. DD-r²SCAN's missed by 0.13, HISS's by 0.18 and r²SCAN's by 0.28. Differences within a host missed by 0.14 eV, which is 90% of their mean size, though those over 0.2 eV had the right sign in 93% of pairs. The only three in oxides (Ga₂O₃ and ZnO) were all about 0.4 eV too shallow (34 to 71% of their depth). HSE06's gaps of GaN and AlN are 8% too narrow, and the other hybrids' 5 to 16% too wide. Oxides' gaps may be further off.", "relaxation_energies": "Missed. 20 were too large by 0.17 eV on average (53% of the measured mean), as an offset and not a factor, and the other hybrids' were larger still. In GaN about 0.07 eV of that comes from how the measured ones are defined. Changes within a host were good to 28%, and those over 0.1 eV had the right sign in 96% of pairs. Ten phonon energies were 37% too low, largely as they leave out the ions beyond the cell.", "light": "Missed. All 16 energies were too low, by 0.45 eV on average (17%; DD-r²SCAN's missed by 12% and HISS's by 11%) and by up to 1.3 in ZnO, though changes over 0.2 eV within a host all had the right sign. Ten widths in GaN were within 11% on average, but their order was unreliable.", "cross_sections": "Missed badly. 30 of 44 got a value. The 16 that release under three times their relaxation energy were off by a median factor of 10, and by up to 10⁵. The other 14 were off by a median factor of about 6,000, and by up to 10¹⁰ or more, nearly all too low, as were all 7 at attractive centres.", "barriers": "Missed. The cross-sections' own had a value for only 11, which missed by 0.02 eV on average, or as much as their size. Of the 16 classical barriers on the curves, 8 were under 0.1 eV, and the rest were 0.12 to 2.3 eV. So a high barrier or a small cross-section here doesn't show that the real capture is slow."}, "known_error": "A random sample, of 69 levels of 25 defects, was repeated in HSE06 in a cell about twice as large, at one k-point. In gaps over 2 eV the levels moved by 0.3% of the gap on average, the relaxation energies by 1.5% of their mean and the barriers by 5% of theirs. In narrower gaps those were 1.3%, 7% and 27%, the last mostly in a few cases. Cross-sections typically moved under twofold, but at worst by over 10⁵ (in Ge). By the later, fuller set of those repeats, about one in nine distances between the minima, and one in seven Huang–Rhys factors, moved by 10% or more. Searching 26 crossings in all coordinates changed their barriers by about 20% of their mean, and lowered 5 by over 0.1 eV. In a small cell, VASP's HSE06 repeated 172 sums of the two relaxation energies to 0.3% of their mean in the wider gaps, and to 0.5% in the narrower. In one more it ended in another electronic state, and was 55% higher. A barrier that rests on an extended curve is rough. Searching 61 defects again, with three times the random moves, found a lower state at 7 of their 183 stable charges (4%).", "definitions": "Q is the mass-weighted distance along the straight line from the higher charge's minimum (x = 0) to the lower's (x = 1). A charge's relaxation energy is its energy at the other's structure above its own minimum. Its phonon energy is from the cell's curvature along Q about that minimum, and its Huang–Rhys factor counts the phonons in its relaxation. A barrier on the curves is the least classical energy at which the two states meet, with the carrier at its band's edge. Tunnelling or a crossing off the line can make a real activation energy far lower, and a repulsive centre's field adds to it. Marcus's is (released − λ)²/4λ, for the mean relaxation energy λ, where the two are within twofold. A capture is inverted if it releases more than the final charge's relaxation energy. Light's energies are vertical ones, between the level and that band's edge. They're given where they lie in the gap and both charges keep the carrier on the defect, and don't show that it glows. A width is at half height, for a Gaussian. It takes one vibration along the line for all those in the cell, and so is narrower than they would give wherever soft and stiff ones both take part. A cross-section is for direct capture by many phonons alone, into one final structure, and is the coefficient over √(3kT/m), with the density-of-states mass. It leaves out capture through excited or hydrogen-like states, other vibrations, Auger capture and light, so a real one can be far larger. The carrier is taken to be in its band, though many oxides trap holes by themselves. A host's atom between the sites, with an empty site beside it, has sometimes just swung aside by about 1 Å, with its bonds whole. A small v is a vacancy.", "notes_with_values_in_HSE06_unless_they_name_another_method": ["Some of these results are doubtful; see the notes after them."], "band_gap_eV": {"HSE06": 6.54, "DD-r²SCAN": 8.62, "HISS": 7.81, "r²SCAN": 5.69}, "level_above_valence_band_eV": {"HSE06": 3.07, "DD-r²SCAN": 3.81, "HISS": 3.29, "r²SCAN": 2.59}, "distance_between_the_minima_u½Å": {"HSE06": 1.14, "DD-r²SCAN": 1.18, "HISS": 1.17, "r²SCAN": 1.1}, "longest_move_of_an_atom_Å": {"HSE06": 0.12, "DD-r²SCAN": 0.12, "HISS": 0.12, "r²SCAN": 0.11}, "part_of_each_relaxation_energy_from_ions_beyond_the_cell_eV": 0.42, "states": [{"charge": 2, "net_spin_μB": 0, "structure_in_HSE06": "One Ti lies on a 6-fold site of Mg, with 6 O at 1.97 to 1.98 Å.", "relaxation_energy_eV": {"HSE06": 1.28, "DD-r²SCAN": 1.38, "HISS": 1.38, "r²SCAN": 1.2}, "phonon_energy_meV": {"HSE06": 77, "DD-r²SCAN": 79, "HISS": 79, "r²SCAN": 76}, "Huang_Rhys_factor": {"HSE06": 16.0, "DD-r²SCAN": 17.0, "HISS": 17.0, "r²SCAN": 15.0}}, {"charge": 1, "net_spin_μB": 1, "structure_in_HSE06": "One Ti lies on a 6-fold site of Mg, with 6 O at 2.01 to 2.09 Å.", "relaxation_energy_eV": {"HSE06": 1.31, "DD-r²SCAN": 1.42, "HISS": 1.42, "r²SCAN": 1.23}, "phonon_energy_meV": {"HSE06": 75, "DD-r²SCAN": 76, "HISS": 77, "r²SCAN": 74}, "Huang_Rhys_factor": {"HSE06": 17.0, "DD-r²SCAN": 18.0, "HISS": 18.0, "r²SCAN": 16.0}}], "electron_capture": {"reaction": "Ti_Mg(+2) + e⁻ → Ti_Mg(+1)", "centre": "attractive", "energy_released_eV": {"HSE06": 3.47, "DD-r²SCAN": 4.81, "HISS": 4.52, "r²SCAN": 3.1}, "barrier_rests_on_an_extended_curve_in": "HSE06, DD-r²SCAN, HISS and r²SCAN", "Marcus's_barrier_eV": {"HSE06": 0.91, "DD-r²SCAN": 2.08, "HISS": 1.74, "r²SCAN": 0.73}, "emitted_light_eV": {"HSE06": 2.16, "DD-r²SCAN": 3.4, "HISS": 3.1, "r²SCAN": 1.87}, "absorbed_light_that_frees_the_carrier_eV": {"HSE06": 4.76, "DD-r²SCAN": 6.19, "HISS": 5.9, "r²SCAN": 4.3}, "doubts_on_the_cross_section": "The coupling along the line is very weak, as it is where symmetry forbids it, so other vibrations, or a band just past the edge, may carry the capture. An attractive centre often captures much faster through its hydrogen-like states.", "direct_multiphonon_cross_section_at_300_K_cm²": {"HSE06": "under 1e-24", "DD-r²SCAN": "under 1e-24", "HISS": "under 1e-24", "r²SCAN": "under 1e-24"}, "in_HSE06": {"coupling_eV_per_u½Å": 0.0, "coupling_taken_at": "Ti_Mg(+1)", "Sommerfeld_factor_at_300_K": 20.0}}, "hole_capture": {"reaction": "Ti_Mg(+1) + h⁺ → Ti_Mg(+2)", "centre": "repulsive", "energy_released_eV": {"HSE06": 3.07, "DD-r²SCAN": 3.81, "HISS": 3.29, "r²SCAN": 2.59}, "Marcus's_barrier_eV": {"HSE06": 0.6, "DD-r²SCAN": 1.04, "HISS": 0.64, "r²SCAN": 0.39}, "emitted_light_eV": {"HSE06": 1.78, "DD-r²SCAN": 2.43, "HISS": 1.91, "r²SCAN": 1.39}, "its_width_at_0_K_eV": {"HSE06": 0.74, "DD-r²SCAN": 0.77, "HISS": 0.77, "r²SCAN": 0.71}, "absorbed_light_that_frees_the_carrier_eV": {"HSE06": 4.38, "DD-r²SCAN": 5.23, "HISS": 4.71, "r²SCAN": 3.82}, "doubts_on_the_cross_section": "The coupling along the line is very weak, as it is where symmetry forbids it, so other vibrations, or a band just past the edge, may carry the capture.", "direct_multiphonon_cross_section_at_300_K_cm²": {"HSE06": "under 1e-24", "DD-r²SCAN": "under 1e-24", "HISS": "under 1e-24", "r²SCAN": "under 1e-24"}, "in_HSE06": {"coupling_eV_per_u½Å": 0.0, "coupling_taken_at": "Ti_Mg(+1)", "Sommerfeld_factor_at_300_K": 0.0013}}, "agreement_between_methods": {"the_level_lies": {"in the gap's lower half": "HSE06, DD-r²SCAN, HISS and r²SCAN"}, "the_lower_barrier_on_the_curves_is": {"the hole's": "HSE06, DD-r²SCAN, HISS and r²SCAN"}, "the_electron's_capture_is": {"inverted": "HSE06, DD-r²SCAN, HISS and r²SCAN"}, "the_hole's_capture_is": {"inverted": "HSE06, DD-r²SCAN, HISS and r²SCAN"}, "range_of_λ_among_the_hybrids_as_percent_of_its_mean": 7}, "atoms_in_HSE06": {"orbital_that_takes_the_carrier": "By Löwdin's projections at x = 0.5 and one k-point, which can make like atoms differ, it has 84% on Ti1 (mostly d), and 0% on the half of the atoms that is furthest from the defect.", "bonds_and_near_distances_that_change_most_Å_from_+2_to_+1": ["Mg4–O5 2.284 → 2.137", "O6–Mg3 2.284 → 2.137", "O1–Mg1 2.283 → 2.136", "Mg2–O3 2.283 → 2.136", "O5–Ti1 1.975 → 2.090", "O6–Ti1 1.975 → 2.090"], "columns": "atom | place at x = 0, in Å from the defect's middle | move to x = 1, in Å | moments at x = 0 and 1, in μB | Bader charges likewise", "nearest_atoms": ["Ti1 | 0.00 0.00 0.00 | 0.00 0.00 0.00 | 0.00 0.85 | 2.40 2.02", "O1 | 1.98 0.00 0.00 | 0.12 0.00 0.00 | 0.00 0.03 | -1.58 -1.66", "O2 | 0.00 0.00 -1.97 | 0.00 0.00 -0.04 | 0.00 -0.01 | -1.58 -1.64", "O3 | -1.98 0.00 0.00 | -0.12 0.00 0.00 | 0.00 0.03 | -1.58 -1.66", "O4 | 0.00 0.00 1.98 | 0.00 0.00 0.04 | 0.00 -0.01 | -1.58 -1.64", "O5 | 0.00 1.98 0.00 | 0.00 0.12 0.00 | 0.00 0.03 | -1.58 -1.66", "O6 | 0.00 -1.98 0.00 | 0.00 -0.12 0.00 | 0.00 0.03 | -1.58 -1.66", "Mg1 | 4.26 0.00 0.00 | -0.03 0.00 0.00 | 0.00 0.00 | 1.74 1.74", "Mg2 | -4.26 0.00 0.00 | 0.03 0.00 0.00 | 0.00 0.00 | 1.74 1.74", "Mg3 | 0.00 -4.26 0.00 | 0.00 0.03 0.00 | 0.00 0.00 | 1.74 1.74", "Mg4 | 0.00 4.26 0.00 | 0.00 -0.03 0.00 | 0.00 0.00 | 1.74 1.74"]}, "curves_in_HSE06": {"columns": "x | Q in u½Å | the cell's energy in eV above its own minimum, of Ti_Mg(+2) | of Ti_Mg(+1). Brackets mark a point that the curve leaves out, as one charge's electrons are changing their state there or before it, and a dash one that wasn't obtained.", "points": ["-1.57 | -1.79 | 2.621 | –", "-1.18 | -1.34 | 1.417 | –", "-0.79 | -0.90 | 0.614 | –", "-0.39 | -0.45 | 0.149 | (1.721)", "0.00 | 0.00 | 0.000 | (0.894)", "0.25 | 0.29 | 0.057 | 0.503", "0.50 | 0.57 | 0.223 | 0.221", "0.75 | 0.86 | 0.493 | 0.055", "1.00 | 1.14 | 0.864 | 0.000", "1.40 | 1.60 | 1.656 | 0.138", "1.83 | 2.09 | 2.791 | 0.601", "2.27 | 2.59 | 4.230 | 1.406", "2.72 | 3.10 | 6.033 | 2.612"]}, "host_crystal": {"primitive_cell_Å": ["2.1019 -2.1019 0.0000", "-2.1019 0.0000 -2.1019", "2.1019 2.1019 0.0000"], "supercell_matrix": [[1, 4, 5], [-1, -2, 3], [3, -2, -1]], "nearest_image_Å": 12.6, "means_over_directions_in_r²SCAN": {"optical_permittivity": 3.01, "static_permittivity": 9.8, "mean_longitudinal_optical_phonon_meV": 89}, "masses_of_one_band_and_valley_in_HSE06": {"electron": {"density_of_states": 0.36, "harmonic_mean": 0.36}, "hole": {"density_of_states": 2.3, "harmonic_mean": 0.86}}}, "notes_on_the_results": {"notes_with_values_in_HSE06_unless_they_name_another_method": ["In HSE06, DD-r²SCAN, HISS and r²SCAN the carrier changes its orbital on the defect between the minima. The curves keep to one orbital, so barriers beyond that change are less sure."]}, "run_times": ["HSE06 relaxation and search for lower electronic states in our DFT code, 3 runs (160 atoms): 21 to 36 s each on one H100.", "HSE06 in our DFT code: both charges' relaxations, the points of both curves, and the searches for lower electronic states (160 atoms): 189 s on one H100.", "HSE06 relaxation of the perfect supercell, and band edges in the primitive cell, in our DFT code (160 atoms): 14 s on one H200.", "HSE06 electron–phonon couplings with the band edges in our DFT code (160 atoms): 106 s on one H100.", "DD-r²SCAN in our DFT code: both charges' relaxations, the points of both curves, and the searches for lower electronic states (160 atoms): 314 s on one H100.", "DD-r²SCAN relaxation of the perfect supercell, and band edges in the primitive cell, in our DFT code (160 atoms): 20 s on one H200.", "HISS in our DFT code: both charges' relaxations, the points of both curves, and the searches for lower electronic states (160 atoms): 323 s on one H100.", "HISS relaxation of the perfect supercell, and band edges in the primitive cell, in our DFT code (160 atoms): 35 s on one H200.", "r²SCAN in our DFT code: both charges' relaxations, the points of both curves, and the searches for lower electronic states (160 atoms): 957 s on 32 vCPUs (AMD EPYC 9755).", "r²SCAN relaxation of the perfect supercell, and band edges in the primitive cell, in our DFT code (160 atoms): 13 s on 32 vCPUs (AMD EPYC)."]}